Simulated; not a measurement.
{"formula": "Ca5SiO4(PO4)2", "space_group": "P2_12_12_1", "property": "refractive index and optical absorption", "method": {"name": "r²SCAN by independent particles, moved to HSE06's gap, without excitons, local fields, phonons or spin–orbit coupling", "program": "dft", "known_error": "In our tests on 54 crystals with direct gaps over 1.2 eV, it missed the refractive index measured below the gap by 3% on average, while Abbe numbers were about a quarter too high, and absorption near the edge was often only half the measured."}, "notes": ["The onsets share the error of HSE06's gap. In our tests on 19 crystals other than halides to which it gave over 6 eV, HSE06 missed the measured gap, mostly an edge of absorption, by 0.65 eV on average, and was usually too narrow.", "The remaining notes are on the crystal's structure and ground state.", "The gap in r²SCAN is typically 20 to 30% too narrow, by our tests."], "values": {"refractive_index_at_long_wavelengths": 1.65, "electronic_permittivity": 2.73, "refractive_index_at_589_nm": 1.67, "refractive_index_at_589_nm_by_polarisation": {"along a": 1.66, "along b": 1.66, "along c": 1.67}, "birefringence_at_long_wavelengths": 0.01, "birefringence_at_589_nm": 0.01, "abbe_number": 68, "onset_of_direct_absorption_at_1_per_μm_eV": 7.27, "onset_above_band_gap_eV": 0.64, "onset_of_direct_absorption_at_10_per_μm_eV": 8.2, "direct_absorption_at_589_nm_per_μm": 0, "efficiency_of_an_ideal_solar_cell_0.5_μm_thick_by_direct_absorption_percent": 0.0}, "measured": ["Measured on Ca5(PO4)2SiO4 (Pnma): refractive index 1.636 (at 589 nm, middle principal value).", "Measured on Ca5(PO4)2SiO4 (Pnma): refractive index 1.632 (at 589 nm, least principal value).", "Measured on Ca5(PO4)2SiO4 (Pnma): refractive index 1.64 (at 589 nm, greatest principal value).", "Measured on Ca5(PO4)2SiO4 (silicocarnotite, Pnma): size of the birefringence 0.008."], "structure": {"cell": {"a": 6.734, "b": 10.074, "c": 15.39}, "sites": [["Ca", "4a", 0.0766, 0.1615, 0.3579], ["Ca", "4a", 0.0861, 0.1675, 0.6456], ["Ca", "4a", 0.1164, 0.5686, 0.3394], ["Ca", "4a", 0.1191, 0.5604, 0.6551], ["Ca", "4a", 0.2083, 0.1869, 0.9977], ["Si", "4a", 0.1008, 0.868, 0.3229], ["P", "4a", 0.1023, 0.8688, 0.678], ["P", "4a", 0.2197, 0.5784, 0.9966], ["O", "4a", 0.0083, 0.0807, 0.5034], ["O", "4a", 0.024, 0.7723, 0.4022], ["O", "4a", 0.0292, 0.7796, 0.6028], ["O", "4a", 0.0581, 0.4697, 0.7942], ["O", "4a", 0.0667, 0.476, 0.2057], ["O", "4a", 0.1567, 0.7764, 0.7542], ["O", "4a", 0.1583, 0.7695, 0.2423], ["O", "4a", 0.1902, 0.5634, 0.4986], ["O", "4a", 0.2089, 0.3517, 0.5803], ["O", "4a", 0.2088, 0.3549, 0.4121], ["O", "4a", 0.2157, 0.0447, 0.8636], ["O", "4a", 0.2243, 0.047, 0.1425]], "relaxed_in": "r²SCAN", "starting_structure": "a calculated one from the Materials Project"}, "ground_state": {"method": "r²SCAN", "program": "dft", "energy_above_hull_meV_per_atom": 0, "magnetic_order": "none"}, "notes_on_the_results": {"notes": ["Every transition is moved up by 1.10 eV, which makes the least direct gap 6.67 eV, as in HSE06. The band gap in HSE06 is 6.63 eV, and without phonons nothing is absorbed between the two.", "The transition across r²SCAN's least direct gap, at Γ, is weak: its Kane energy 2|p|²/m is 0.02 eV, as a mean over polarisations (0.02 along a, 0.01 along b and 0.03 along c). That is summed over the 4 transitions within about 0.03 eV of the lowest. The first transition at that point whose mean Kane energy is 1 eV or more lies 1.67 eV higher.", "Direct absorption that is under 1 per μm, but can still matter in a thick piece, begins at the least direct gap of 6.67 eV.", "Some polarisation reaches 1 per μm at 7.19 eV, and at 7.51 eV all of them do, a spread of 0.32 eV. By axis, it is first reached at 7.51 eV along a, 7.25 eV along b and 7.19 eV along c.", "Up to 14 eV, the mean ε₂, smoothed by 0.1 eV, has a peak of 3.7 at 10.8 eV."]}, "run_times": {"this_property": ["HSE06 single point with band energies (80 atoms, 6 k-points, bands at 6 k-points): 58 s on 32 vCPUs (AMD EPYC).", "r²SCAN single point with independent-particle optics (80 atoms, 24 k-points, 12-point k-mesh for the optics, 615 bands, k·p interpolation between the k-points): 4.9 min on 16 vCPUs (Intel Xeon).", "r²SCAN single point with independent-particle optics (80 atoms, 24 k-points, 1 k-point for the optics, 257 empty bands): 1.9 min on 16 vCPUs (AMD EPYC).", "Together these used 2.3 vCPU-hours."]}}